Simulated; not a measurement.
{"capacitor": "A film of wurtzite Al₀.₇₅Y₀.₂₅N (0001), 8 cation planes thick, at the polar bulk's lattice, between Hf(0001) electrodes", "model": "It's a periodic stack at 0 K, which starts as one domain with abrupt, coherent interfaces, though the search may move their outermost anions. One slab of the electrode joins the film's top to the next image's bottom, which shorts the capacitor. The cell's area is 37.3 Å², each plane has 4 of the film's cations, and the electrodes are strained onto it. The alloy is one ordered arrangement, with the same composition in every layer, and its rarer cations in zigzag chains of neighbours across the film, so its gap can differ from a random alloy's. Unless a change is named, the film starts stoichiometric, in whole bilayers. Polarisation is counted from the flat, layered form's, so it points to the metal-polar face.", "method": "Plane-wave PAW DFT in VASP 6.6.1 at 520 eV, with 4 irreducible k-points, Gaussian smearing of 0.15 eV and no spin. For each face the learned potential PET-MAD proposed structures, from a basin-hopping search of the registry and the outermost atoms' places, at one orientation of the electrode. Where it found several low ones, they were ranked by three DFT steps each, in a film of 6 cation planes whose middle was held as in the bulk. The whole stack's atoms and its third cell vector were then relaxed in r²SCAN+rVV10, with PET-MAD proposing the steps. Every other method is a single point on that structure. A barrier is the distance from the Fermi level to the film's band edge, extrapolated to its outermost cations along the straight line of the electrostatic potential at its middle's atoms, whose slope is the field. In a polar (001) fluorite that line is fitted with a tail from each face, which falls to 31% a plane, so its field is the one that the middle would have without the faces' distortions. r²SCAN+rVV10's edges are those of a crystal that repeats the film's middle, on a Γ-centred mesh and without spin–orbit coupling. Each other method's edges are those, moved by its difference from r²SCAN+rVV10 in the bulk. r²SCAN+rVV10, PBEsol, LDA and RPBE, whose gaps are too small, are each self-consistent in the whole stack, as is TASK, whose gap is wider. The values with HSE06's edges keep r²SCAN+rVV10's potential and Fermi level in the stack. The polarisation is the Berry phase of the crystal that repeats the middle, and the displacement field adds the electrons' response to the film's field, by PBEsol's optical permittivity. A layer's offset is null where it lacks a fifth or more of the bulk's anions. A contact is a pair within 1.2 times the sum of its covalent radii, and isn't a bond where anions lie between two metals.", "known_errors": "These ideal interfaces miss our marks against measured ones, which are rough, oxidised and full of defects. Our 52 barriers with HSE06's edges are a mean of 0.6 eV (28%) off, counting three that we couldn't calculate as wholly wrong, and their changes between electrodes 0.47 eV (94%), with 71% of signs right. In GaN the Fermi level always came out too near the valence band, by up to 1.2 eV. In our own tests, HSE06 in the whole stack differed from its edges alone by a mean of 0.15 eV, and by up to 0.7 (25%). An electrode twice as thick moved two stacks' barriers by up to 0.07 eV (3%), and Quantum ESPRESSO matched VASP's PBEsol barriers to a mean of 0.01 eV (under 1%). The barriers' changes on switching also miss our mark. Eight are a mean of 0.7 eV (130%) from measured ones, which is worse than guessing no change. SrRuO₃'s screening length on BaTiO₃ is 2.1 and 3.4 times two measured ones. An electrode twice as thick moved two stacks' changes by 0.05 eV (14 and 10%). Faces of nearly the same energy can have very different barriers, and the search can miss a lower one. Between HfO₂, Hf₀.₅Zr₀.₅O₂ and ZrO₂ on one electrode, beyond the usual shift between those films, 30% of the barriers differed by over 0.25 eV (14% of their mean), and the worst by 2.5 eV, which can reverse the change on switching. So such a difference may come from the face that was found, and not from the film or electrode.", "numerical_checks": "The relaxation took 8 DFT points, and left a largest force of 0.021 eV/Å. A single point with spin kept some moments, but changed the energy by under 0.005 eV a cell, which is too little to tell whether the stack is magnetic. A finer k-mesh moves PBEsol's barriers by up to 0.025 eV (0.9% of its gap), and the voltage across the film from 0.536 to 0.574 V (by 7%).", "doubts": ["The electrode is strained by up to 5.0%.", "Some of these results are doubtful; see the notes after them."], "the_film's_bulk": {"lattice": "stress-free", "atoms_in_its_cell": 16, "that_cell's_r²SCAN+rVV10_edges_A": [6.498, 6.688, 5.12], "angles_deg": [90.0, 90.0, 121.0], "gaps_eV": {"r²SCAN+rVV10": 3.31, "PBEsol": 2.75, "LDA": 2.81, "RPBE": 2.88, "TASK": 4.33, "HSE06": 4.06}, "the_polar_phase's_r²SCAN+rVV10_polarisation_across_the_film_uC_per_cm2": 114.9, "its_PBEsol_optical_permittivity": 5.39}, "the_electrodes": {"crystal": "hcp Hf", "face": "Hf(0001)", "r²SCAN+rVV10_bulk_a_b_c_A": [3.184, 3.184, 5.018], "principal_strains_to_fit_the_film_percent": [5.0, 1.0], "atomic_planes": 4, "atoms_in_its_first_plane": {"Hf": 4}}, "on_switching": {"about": "The downward state is the upward one inverted. Each polarity has its own lowest interfaces, so these include any change in their bonding or registry, which a real electrode may not follow. The effective screening length is ε₀ times the barrier's change over the displacement field's, and is negative where that bonding outweighs the imperfect screening.", "either_electrode": {"electron_barrier_with_the_polarisation_pointing_away_less_towards_it_eV": {"r²SCAN+rVV10": -0.55, "PBEsol": -0.54, "LDA": -0.55, "RPBE": -0.53, "TASK": -0.53, "the_methods_agree_in_sign": "yes", "PBEsol_on_a_finer_k-mesh": -0.57}, "r²SCAN+rVV10_effective_screening_length_A": -0.02}}, "polarised_upwards": {"outcome": "It stays polar, with 102% of the bulk's polarisation across its middle.", "between_the_outermost_cation_planes_A": 18.01, "barriers_at_the_bottom_and_top_eV": {"HSE06's edges on r²SCAN+rVV10's line-up": {"for_electrons": [0.51, 1.06], "for_holes": [3.53, 2.99]}, "r²SCAN+rVV10": {"for_electrons": [0.42, 0.96], "for_holes": [2.88, 2.33]}, "PBEsol": {"for_electrons": [0.16, 0.7], "for_holes": [2.57, 2.03]}, "LDA": {"for_electrons": [0.21, 0.76], "for_holes": [2.58, 2.03]}, "RPBE": {"for_electrons": [0.24, 0.78], "for_holes": [2.61, 2.08]}, "TASK": {"for_electrons": [1.04, 1.57], "for_holes": [3.27, 2.74]}, "PBEsol_on_a_finer_k-mesh": {"for_electrons": [0.14, 0.71], "for_holes": [2.59, 2.02]}}, "upward_field_in_the_film_MV_per_cm": {"r²SCAN+rVV10": 3.0, "PBEsol": 3.0, "LDA": 3.1, "RPBE": 2.9, "TASK": 2.9}, "r²SCAN+rVV10_in_the_middle": {"upward_polarisation_of_its_structure_at_no_field_uC_per_cm2": 116.8, "upward_displacement_field_uC_per_cm2": 118.3, "strain_across_the_film_percent": 0.1}, "r²SCAN+rVV10_cation_planes_from_the_bottom": {"height_A": [0.0, 2.59, 5.15, 7.71, 10.27, 12.84, 15.43, 18.01], "cations'_offset_above_their_layer's_anions_A": [2.23, 0.59, 0.58, 0.58, 0.58, 0.59, 0.59, 0.01], "that_offset_in_the_bulk_A": [0.57, 0.57, 0.57, 0.57, 0.57, 0.57, 0.57, 0.57], "states_at_the_Fermi_level_per_eV_and_cation": [0.17, 0.042, 0.0037, 0.00063, 0.00023, 0.0019, 0.031, 0.078], "cations'_mean_Bader_charge_e": [1.13, 2.26, 2.28, 2.28, 2.28, 2.28, 2.25, 1.1]}, "r²SCAN+rVV10_interfaces": {"bottom": {"outermost_cations_to_the_electrode's_first_plane_A": 2.31, "that_plane's_buckling_A": 0.14, "outermost_non-metals'_heights_beyond_those_cations_A": {"N": [0.88, 0.89, 3.57, 3.57]}, "contacts_from_the_film_to_the_electrode": [{"pair": "N–Hf", "per_nm2": 48.3, "shortest_and_mean_A": [2.2, 2.29]}, {"pair": "Al–Hf", "per_nm2": 24.2, "shortest_and_mean_A": [2.85, 2.94]}, {"pair": "Y–Hf", "per_nm2": 10.7, "shortest_and_mean_A": [3.12, 3.45]}], "this_face_has_reacted": "The electrode took 2 of the film's N in each cell, against 4 of its cations in a plane.", "Bader_charge_of_the_electrode's_nearer_half_e_per_nm2": 16.49, "outermost_non-metals'_mean_Bader_charges_e": {"N": -2.09}, "search": "Of 192 structures relaxed on PET-MAD, no other was distinct and low enough to try in DFT."}, "top": {"outermost_cations_to_the_electrode's_first_plane_A": 2.48, "that_plane's_buckling_A": 0.16, "outermost_non-metals'_heights_beyond_those_cations_A": {"N": [-0.77, -0.77, -0.77, 2.29]}, "contacts_from_the_film_to_the_electrode": [{"pair": "N–Hf", "per_nm2": 10.7, "shortest_and_mean_A": [2.02, 2.16]}, {"pair": "Al–Hf", "per_nm2": 24.2, "shortest_and_mean_A": [3.0, 3.07]}, {"pair": "Y–Hf", "per_nm2": 8.1, "shortest_and_mean_A": [3.3, 3.3]}], "this_face_has_reacted": "The electrode took 1 of the film's N in each cell, against 4 of its cations in a plane.", "Bader_charge_of_the_electrode's_nearer_half_e_per_nm2": 6.38, "outermost_non-metals'_mean_Bader_charges_e": {"N": -2.21}, "search": "PET-MAD relaxed 192 structures, and DFT tried 4. In J/m² over the chosen one they had 0.00, 0.09, 0.02, 0.02 in r²SCAN+rVV10, roughly, and 0.00, 0.00, 0.07, 0.11 on PET-MAD."}}, "r²SCAN+rVV10_structure": {"formula": "Y8N32Al24Hf16", "cell_A": [[6.498, 0.0, 0.0], [-3.441, 5.734, 0.0], [2.052, -0.735, 30.3]], "atoms_x_y_z_A": "Hf 1.21 0.77 -4.90; Hf -0.48 3.59 -4.89; Hf 4.54 0.79 -4.81; Hf 2.81 3.66 -4.77; N 2.75 5.57 -3.57; N 4.45 2.67 -3.57; Hf -2.03 4.60 -2.37; Hf -0.33 1.79 -2.37; Hf 1.24 4.66 -2.26; Hf 2.94 1.78 -2.23; N 4.61 1.02 -0.89; N 3.08 3.60 -0.88; Al 1.38 2.85 -0.07; Al 4.75 2.85 -0.06; Al -0.29 5.62 -0.06; Y 2.91 5.65 0.18; N 1.60 3.16 1.81; N 0.11 5.65 1.82; N -1.69 2.88 1.89; N 3.06 5.73 2.46; Al -0.03 3.87 2.49; Al 4.89 0.99 2.61; Al 3.18 3.84 2.61; Y 1.87 1.12 2.65; N 4.59 1.08 4.43; N 3.11 3.53 4.43; N -0.13 3.82 4.45; N 1.69 1.00 4.95; Al 4.74 2.83 5.10; Y 2.89 5.62 5.13; Al -0.19 5.70 5.18; Al 1.51 2.87 5.18; N 0.07 5.61 7.01; N 1.55 3.15 7.01; N -1.69 2.87 7.04; N 2.99 5.69 7.46; Al -0.07 3.85 7.67; Y 1.79 1.06 7.70; Al 4.87 0.97 7.73; Al 3.16 3.82 7.73; N 4.61 1.07 9.57; N 3.13 3.55 9.57; N -0.12 3.81 9.61; N 1.68 1.00 10.01; Al 4.75 2.84 10.22; Y 2.90 5.63 10.27; Al -0.20 5.72 10.29; Al 1.52 2.85 10.30; N 0.04 5.62 12.14; N 1.55 3.11 12.14; N -1.69 2.87 12.17; N 2.99 5.68 12.57; Al -0.06 3.85 12.78; Al 4.86 0.97 12.84; Al 3.15 3.82 12.85; Y 1.76 1.05 12.91; N 4.59 1.08 14.67; N 3.12 3.53 14.67; N -0.10 3.83 14.73; N 1.59 0.94 15.29; Al 4.77 2.85 15.33; Al -0.20 5.72 15.42; Al 1.52 2.85 15.42; Y 2.74 5.54 15.55; N -1.53 2.99 17.24; N 3.68 0.00 17.24; N 1.73 3.23 17.24; Y 1.77 1.05 17.85; Al 0.10 3.95 17.96; Al 4.94 1.18 18.11; Al 3.37 3.79 18.12; N 1.70 1.01 20.30; Hf 3.02 5.71 20.41; Hf 1.59 3.03 20.48; Hf -0.01 5.70 20.49; Hf -1.61 2.91 20.57; Hf 1.71 1.03 22.86; Hf 0.01 3.91 22.95; Hf 3.22 3.90 22.95; Hf 4.96 1.01 22.95"}}, "notes_on_the_results": {"doubts": ["In this stack, the bottom face reacted in the search and isn't abrupt, as the electrode took 2 of the film's N in each cell, against 4 of its cations in a plane.", "In this stack, the top face reacted in the search and isn't abrupt, as the electrode took 1 of the film's N in each cell, against 4 of its cations in a plane.", "In this stack, in PBEsol, LDA and RPBE a band edge at a face is within 0.3 eV of the Fermi level or past it, which may pin those methods there."]}, "run_times": ["r²SCAN+rVV10 relaxation of the film's bulk crystal in VASP (16 atoms): 2,706 s on 32 vCPUs (AMD EPYC).", "r²SCAN+rVV10, PBEsol, LDA, RPBE, TASK band edges of the film's bulk crystal in VASP (16 atoms): 97 s on 32 vCPUs (AMD EPYC).", "HSE06 band edges of the film's bulk crystal in VASP (16 atoms): 1,604 s on 32 vCPUs (AMD EPYC).", "r²SCAN+rVV10 Berry phases and PBEsol optical permittivity of the film's bulk crystal in VASP (16 atoms): 732 s on 32 vCPUs (AMD EPYC).", "r²SCAN+rVV10 relaxation of an electrode's bulk crystal in VASP (2 atoms): 401 s on 16 vCPUs (AMD EPYC).", "search for an interface's structure with the learned potential PET-MAD, 2 runs (48 atoms): 214 to 251 s each on 32 vCPUs (AMD EPYC).", "first relaxation of a capacitor with the learned potential PET-MAD, 5 runs (64 to 80 atoms): 13 to 22 s each on 8 vCPUs (AMD EPYC).", "r²SCAN+rVV10 relaxation of a capacitor in VASP, with steps from PET-MAD, 5 runs (64 to 80 atoms): 568 to 1,927 s each on 32 vCPUs (AMD EPYC).", "r²SCAN+rVV10 single point of a capacitor in VASP, with Bader charges by critic2 (80 atoms): 635 s on 32 vCPUs (AMD EPYC).", "PBEsol, LDA, RPBE single points of a capacitor in VASP (80 atoms): 285 s on 32 vCPUs (AMD EPYC).", "PBEsol single point of a capacitor in VASP (80 atoms): 346 s on 32 vCPUs (Intel Xeon).", "r²SCAN+rVV10 single point of a capacitor with spin in VASP (80 atoms): 731 s on 32 vCPUs (AMD EPYC).", "TASK single point of a capacitor in VASP (80 atoms): 359 s on 32 vCPUs (AMD EPYC).", "r²SCAN+rVV10 band edges and Berry phase of a crystal that repeats the film's middle in VASP (16 atoms): 789 s on 32 vCPUs (AMD EPYC)."]}